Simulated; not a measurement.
{"formula": "Ba2CaSn6", "space_group": "P-3m1", "property": "Mössbauer parameters", "of": {"nucleus": "119Sn"}, "method": {"name": "r²SCAN", "program": "dft", "known_error": "In our tests its isomer shifts missed 27 measured ones by 0.12 mm/s on average, and its splittings were typically a quarter off, and too large for tin(II)."}, "notes": ["The parameters are for atoms at rest. Velocities are for the γ ray of 23.87 keV. The splitting has the sign of eQVzz, for the excited level's tabulated quadrupole moment Q of −132 mb (Stone, IAEA, INDC(NDS)-0833, 2021).", "The isomer shift is against CaSnO₃ or SnO₂, from the density at the nucleus by a straight line that is fitted to the measured shifts of 27 sites. How well it ranks similar crystals hasn't been tested.", "Spin–orbit coupling is left out, which can move the gradients at and beside Sn. In our tests it moved some heavy elements' by next to nothing, and Bi's in Bi₂Se₃ by over half."], "structure": {"cell": {"a": 7.176, "c": 6.512}, "sites": [["Ba", "2d", "1/3", "2/3", 0.1613], ["Ca", "1a", 0, 0, 0], ["Sn", "6i", 0.1866, 0.8134, 0.6503]], "relaxed_in": "r²SCAN", "starting_structure": "a calculated one from the Alexandria database"}, "values": {"sites": {"Sn": {"isomer_shift_mm_per_s": 2.3, "quadrupole_splitting_mm_per_s": 1.27, "Vzz_1e21_V_per_m2": -14.1, "asymmetry": 0.73, "Vzz_axis": "at 60° to its shortest bond (to Sn)"}}}, "ground_state": {"method": "r²SCAN", "program": "dft", "energy_above_hull_meV_per_atom": 106, "magnetic_order": "none"}, "notes_on_the_results": {"notes": ["By Löwdin's projections, Sn's valence shell holds 1.48 s and 2.68 p electrons, of which the p orbital along the axis of Vzz holds 1.05 electrons, and the two across it 0.82 each on average. These counts move charge from anions to cations, so they compare only between sites with like neighbours, and to about 0.03 electron. In our tests such counts followed large changes of a gradient, but not always those of about 10%. In a few test crystals an s electron was worth about +3.6 mm/s of shift, and a p electron −0.4."]}, "run_times": {"this_property": ["r²SCAN single point with electric field gradients, 2 runs (9 atoms): 11 s (750 k-points) and 16 s (1,440 k-points) on 16 vCPUs (AMD EPYC).", "r²SCAN single point (9 atoms, 384 k-points): 22 s on 4 vCPUs (AMD EPYC).", "Together these used 8.7 vCPU-minutes."]}}